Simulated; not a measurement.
{"formula": "BaCuScTe2Se", "space_group": "Cmcm", "property": "point defect", "of": {"defect": "N on Se's site"}, "method": {"name": "DD-RSH-CAM supercell at one k-point, with the atoms held where r²SCAN+rVV10 left them after a search in PBEsol, and corrected for its size", "program": "VASP 6.6.1, with our DFT code for the band gap and the permittivities, and pydefect 0.10.1 for the correction", "known_error": "Four deep acceptors' levels were 0.4 to 1.2 eV deeper than measured."}, "notes": ["Charges from +1 to −1 were calculated, in a supercell of 48 atoms whose images lie 9.6 Å apart. There, at one mean-value k-point, away from Γ, VASP relaxed eight defect structures with PBEsol, and then, with r²SCAN+rVV10, the best at each charge that the defect held. A relaxation stops, often at its first step in the second functional, once it is predicted to gain under 4 meV more in the first or 8 meV in the second, and that gain is counted. One that runs out of steps may have up to 50 meV left. The size correction (after Kumagai and Oba) uses a static permittivity of 15 to 25 by axis.", "Only the nearest neighbours are listed, so longer bonds may be left out.", "A shallow level's depth isn't the hybrid's own, since the model takes its mass and permittivity from the study in r²SCAN.", "The remaining notes are on the crystal's structure and ground state.", "r²SCAN+rVV10 puts Cu's and Ag's filled d levels too high, so such a compound's gap is typically 0.6 to 1.1 eV too narrow, and can close.", "With spin–orbit coupling a gap in r²SCAN+rVV10 is usually too narrow, so it needn't be nearer the real one than the gap without."], "caution": "Some of these results are doubtful; see the notes after them.", "structure": {"cell": {"a": 4.225, "b": 14.522, "c": 10.556}, "sites": [["Ba", "4c", 0, 0.2656, 0.25], ["Cu", "4c", 0, 0.5277, 0.25], ["Sc", "4a", 0, 0, 0], ["Te", "8f", 0, 0.3652, 0.5535], ["Se", "4c", 0, 0.9393, 0.25]], "relaxed_in": "r²SCAN+rVV10", "starting_structure": "a calculated one from the Open Quantum Materials Database"}, "values": {"host_band_gap_eV": 1.22, "stable_charges": [0, -1], "transition_levels": [{"charges": "0/-1", "above_valence_band_eV": 0.01, "below_conduction_band_eV": 1.21, "kind": "shallow acceptor"}]}, "ground_state": {"method": "r²SCAN+rVV10", "program": "our DFT code", "energy_above_hull_meV_per_atom": 4, "magnetic_order": "none"}, "notes_on_the_results": {"notes": ["VASP then ran DD-RSH-CAM on two of the defect's structures and on the perfect cell, with the atoms held. Those are the states that were stable in r²SCAN or might become so, and the hybrid hasn't tested any other charge. The valence-band top is the perfect cell's highest level, moved by r²SCAN's step from its k-point to the true top, and the gap of 1.2 eV is DD-RSH-CAM's by our DFT code. These values leave out spin–orbit coupling, which narrows the ground state's gap by 0.14 eV. DD-RSH-CAM's share of exact exchange falls from 100% at short range to 11% at long range, which is the inverse of the crystal's electronic permittivity, and is half way between at 0.4 Å. In our tests DD-RSH-CAM gives Cu₂O its measured gap, but makes those of CuCl, CuBr and CuI 0.5 to 0.8 eV too wide.", "As the Fermi level rises through the gap, the defect's charge goes from 0 to −1. (0/−1) is shallow: no deeper state of its hole was found, and a hydrogen-like model with a calculated band mass of 0.4 free-electron masses binds it by roughly 0.015 eV. No positive state was found to be stable in the gap.", "Counting from the valence-band top, the study from r²SCAN+rVV10's energies, in HSE06's gap of 1.0 eV, has (0/−1) shallow, about 0.015 eV from the valence-band top by a hydrogen-like model.", "At a charge of −1, it has 2 Sc at 2.06 Å, 2 Cu at 2.11 Å and 2 Ba at 3.36 to 3.41 Å, where Se had 2 Cu at 2.47 Å, 2 Sc at 2.78 Å and 2 Ba at 3.29 Å.", "In DD-RSH-CAM some of the charge is in a band at a charge of 0, so that state is left out.", "These further numbers aren't settled. A state at a charge of 0 isn't counted, since some of the charge is in a band. If it is counted, then by DD-RSH-CAM's own states, at 0 and −1, (0/−1) lies 0.11 eV inside the valence band. The energy of so spread a hole depends on the cell. At its one k-point, the perfect crystal's highest filled level lies 0.31 eV below the valence-band top, and the hole gains up to 0.18 eV by exchange with itself."]}, "run_times": {"this_property": ["Our DFT code, r²SCAN DFPT permittivity and Born charges with their ground state (12 atoms, 96 k-points, 324-point k-mesh for the density and further k-points of its own for the field's response): 2.6 min on 16 vCPUs (AMD EPYC).", "Our DFT code, RPA@r²SCAN dielectric matrix at one q-point with its ground state (12 atoms, 3 k-points, 1,351 empty bands, 150 eV screening cutoff): 31 s on 16 vCPUs (AMD EPYC).", "Our DFT code, DD-RSH-CAM single point (12 atoms, 81 k-points): 2.6 min on 16 vCPUs (AMD EPYC).", "Our DFT code, DD-RSH-CAM's screened stand-in single point with band energies (12 atoms, 81 k-points, bands at 1 k-point): 3.5 min on 16 vCPUs (AMD EPYC).", "Our DFT code, r²SCAN single point, 2 runs (12 atoms): 16 s (48 k-points) and 30 s (144 k-points) on 4 vCPUs (AMD EPYC).", "Our DFT code, r²SCAN single point with band energies (12 atoms, 96 k-points, bands at 99 k-points): 16 s on 16 vCPUs (AMD EPYC).", "Our DFT code, r²SCAN single point with band energies (12 atoms, 96 k-points, bands at 8 k-points): 22 s on 4 vCPUs (AMD EPYC).", "Our DFT code, HSE06 single point with band energies (12 atoms, 81 k-points, bands at 1 k-point): 3.4 min on 16 vCPUs (AMD EPYC).", "Our DFT code, HSE06 single point (12 atoms, 81 k-points): 3.7 min on 16 vCPUs (AMD EPYC).", "Our DFT code, r²SCAN single point with band energies (12 atoms, 81 k-points, bands at 4 k-points): 14 s on 4 vCPUs (Intel Xeon).", "Our DFT code, r²SCAN DFPT Γ-point phonons, permittivity and Born charges with their ground state (12 atoms, 96 k-points, 324-point k-mesh for the density and further k-points of its own for the field's response): 3.1 min on 16 vCPUs (AMD EPYC).", "pydefect, finite-size charge corrections, 8 runs: 2 to 4 s each on 4 vCPUs (AMD EPYC), summing to 21 s.", "Its runs, timed or not, include those on the perfect crystal, and the semilocal search for the defect's structures."]}}